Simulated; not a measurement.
{"formula": "Bi2TiO5", "space_group": "Pnma", "property": "phonon spectrum", "method": {"name": "harmonic phonons by finite displacements in r²SCAN", "program": "Our DFT code for the forces and phonopy 4.13 for the interpolation, with our own scripts for the force constants and sums", "known_error": "In our tests of r²SCAN, 11 of 136 crystals with a measured structure had an imaginary mode, and in 7 crystals whose lowest mode was at 20i to 73i cm⁻¹, VASP's lay within 9 cm⁻¹ of it."}, "notes": ["The force constants are from frozen waves at 8 distinct wavevectors, on a superlattice that is at least 7 Å across.", "The LO–TO splitting is from Born charges and ε∞ found by perturbation theory in our DFT code with r²SCAN.", "The optical frequencies at Γ are without the shift of the longitudinal modes.", "The zone's boundary is listed only where a wave doubles the cell.", "The dispersion's lines are in the reciprocal axes of the conventional cell, and run from Γ up to the wave that doubles the primitive cell. A point with * is interpolated, which is least sure for the lowest branches, and can make a real mode imaginary. At ζ = 0 the longitudinal modes have their shift for that direction. On a superlattice under 10 Å across, a low mode with * can be off by half or more, as one was in our test of HfVGe. Only the lowest and the highest modes are listed, and … stands for the rest.", "A negative frequency is an imaginary one.", "Wavevectors q are in the reciprocal axes of the conventional cell.", "The vibrations are calculated without spin–orbit coupling, which can shift them with such heavy atoms.", "The remaining notes are on the crystal's structure and ground state.", "With spin–orbit coupling a gap in r²SCAN is usually too narrow, so it needn't be nearer the real one than the gap without."], "caution": "Some of these results are doubtful; see the notes after them.", "values": {"has_imaginary_modes": true, "most_imaginary_frequency_cm-1": -99, "most_imaginary_at": "q = (0, 1/2, 0)", "highest_frequency_cm-1": 844, "optical_frequencies_at_gamma_cm-1": [-18, 10, 22, 38, 38, 40, 42, 47, 47, 53, 54, 54, 57, 59, 77, 80, 84, 89, 95, 98, 101, 104, 117, 121, 121, 124, 129, 136, 138, 153, 158, 165, 167, 167, 172, 174, 176, 177, 188, 189, 192, 209, 213, 215, 217, 220, 235, 237, 256, 272, 278, 292, 293, 294, 301, 311, 332, 337, 363, 367, 370, 389, 399, 400, 401, 403, 409, 410, 414, 424, 424, 437, 438, 464, 469, 484, 503, 550, 552, 553, 554, 592, 595, 605, 614, 652, 666, 668, 688, 764, 787, 815, 815], "highest_longitudinal_frequency_at_gamma_cm-1": 844, "frequencies_at_zone_boundary_cm-1": {"q = (0, 1/2, 0)": [-99, -99, -78, -78, 43, 43, 52, 52, 54, 54, 68, 68, 69, 69, 81, 81, 95, 95, 96, 96, 101, 101, 109, 109, 114, 114, 137, 137, 149, 149, 156, 156, 161, 161, 167, 167, 175, 175, 204, 204, 214, 214, 219, 219, 230, 230, 232, 232, 264, 264, 271, 271, 297, 297, 300, 300, 305, 305, 306, 306, 344, 344, 375, 375, 391, 391, 396, 396, 446, 446, 455, 455, 457, 457, 458, 458, 506, 506, 511, 511, 528, 528, 530, 530, 582, 582, 584, 584, 674, 674, 679, 679, 764, 764, 766, 766], "q = (0, 1/2, 1/2)": [-99, -99, -78, -78, 46, 46, 51, 51, 56, 56, 64, 64, 74, 74, 81, 81, 93, 93, 96, 96, 103, 103, 107, 107, 114, 114, 132, 132, 161, 161, 162, 162, 163, 163, 166, 166, 176, 176, 206, 206, 206, 206, 216, 216, 226, 226, 229, 229, 269, 269, 273, 273, 286, 286, 298, 298, 305, 305, 308, 308, 344, 344, 377, 377, 393, 393, 396, 396, 450, 450, 452, 452, 456, 456, 461, 461, 496, 496, 503, 503, 541, 541, 544, 544, 577, 577, 580, 580, 674, 674, 679, 679, 764, 764, 766, 766], "q = (1/2, 1/2, 1/2)": [-91, -91, -91, -91, 47, 47, 47, 47, 61, 61, 61, 61, 74, 74, 74, 74, 91, 91, 91, 91, 106, 106, 106, 106, 131, 131, 131, 131, 156, 156, 156, 156, 166, 166, 166, 166, 193, 193, 193, 193, 209, 209, 209, 209, 228, 228, 228, 228, 271, 271, 271, 271, 291, 291, 291, 291, 307, 307, 307, 307, 360, 360, 360, 360, 395, 395, 395, 395, 452, 452, 452, 452, 458, 458, 458, 458, 500, 500, 500, 500, 543, 543, 543, 543, 579, 579, 579, 579, 676, 676, 676, 676, 765, 765, 765, 765], "q = (1/2, 1/2, 0)": [-91, -91, -91, -91, 46, 46, 46, 46, 61, 61, 61, 61, 74, 74, 74, 74, 93, 93, 93, 93, 104, 104, 104, 104, 133, 133, 133, 133, 155, 155, 155, 155, 164, 164, 164, 164, 188, 188, 188, 188, 213, 213, 213, 213, 231, 231, 231, 231, 270, 270, 270, 270, 298, 298, 298, 298, 306, 306, 306, 306, 359, 359, 359, 359, 395, 395, 395, 395, 450, 450, 450, 450, 458, 458, 458, 458, 509, 509, 509, 509, 529, 529, 529, 529, 583, 583, 583, 583, 676, 676, 676, 676, 765, 765, 765, 765], "q = (1/2, 0, 0)": [-21, -21, 25, 25, 27, 27, 30, 30, 48, 48, 50, 50, 57, 57, 61, 61, 72, 72, 76, 76, 94, 94, 99, 99, 110, 110, 120, 120, 121, 121, 141, 141, 156, 156, 171, 171, 172, 172, 174, 174, 179, 179, 200, 200, 212, 212, 215, 215, 240, 240, 269, 269, 275, 275, 280, 280, 295, 295, 326, 326, 358, 358, 368, 368, 395, 395, 402, 402, 409, 409, 410, 410, 424, 424, 445, 445, 458, 458, 500, 500, 551, 551, 554, 554, 598, 598, 630, 630, 664, 664, 684, 684, 788, 788, 836, 836], "q = (1/2, 0, 1/2)": [-12, -12, 14, 14, 22, 22, 43, 43, 49, 49, 53, 53, 54, 54, 66, 66, 68, 68, 78, 78, 101, 101, 101, 101, 108, 108, 118, 118, 128, 128, 130, 130, 163, 163, 169, 169, 171, 171, 174, 174, 183, 183, 205, 205, 213, 213, 213, 213, 246, 246, 248, 248, 269, 269, 277, 277, 296, 296, 324, 324, 348, 348, 364, 364, 399, 399, 401, 401, 413, 413, 417, 417, 418, 418, 441, 441, 472, 472, 496, 496, 552, 552, 553, 553, 616, 616, 624, 624, 663, 663, 682, 682, 787, 787, 829, 829], "q = (0, 0, 1/2)": [-12, -12, 25, 25, 28, 28, 33, 33, 41, 41, 45, 45, 53, 53, 55, 55, 74, 74, 84, 84, 94, 94, 99, 99, 115, 115, 128, 128, 128, 128, 132, 132, 161, 161, 167, 167, 170, 170, 174, 174, 180, 180, 197, 197, 210, 210, 216, 216, 229, 229, 254, 254, 266, 266, 295, 295, 296, 296, 325, 325, 345, 345, 364, 364, 399, 399, 401, 401, 413, 413, 416, 416, 418, 418, 446, 446, 480, 480, 495, 495, 552, 552, 553, 553, 602, 602, 633, 633, 659, 659, 698, 698, 775, 775, 821, 821]}, "dispersion_cm-1": {"(ζ, 0, 0)": {"ζ = 0": [-18, 0, 0, 0, 10, 22, 38, 40, 42, 42, 47, 47, 53, 54, 55, 57, 59, 77, "…", 688, 764, 815, 815, 844], "ζ = 1/4*": [-19, -19, 14, 23, 24, 25, 34, 37, 43, 43, 48, 50, 50, 52, 58, "…", 686, 772, 803, 826, 842], "ζ = 5/12*": [-21, -20, 23, 24, 26, 29, 31, 31, 47, 48, 49, 50, 54, 55, 58, "…", 685, 782, 793, 833, 838], "ζ = 1/2": [-21, -21, 25, 25, 27, 27, 30, 30, 48, 48, 49, 49, 57, 57, 61, 61, 72, 72, 76, 76, 94, 94, 99, 99, 110, 110, 120, 120, 121, 121, "…", 630, 630, 664, 664, 684, 684, 788, 788, 836, 836]}, "(0, ζ, 0)": {"ζ = 0": [-18, 0, 0, 0, 10, 22, 38, 38, 42, 44, 47, 47, 53, 54, 54, 57, 59, "…", 688, 764, 787, 815, 815], "ζ = 1/4*": [-61, -55, -52, -20, 6, 39, 50, 54, 54, 56, 57, 62, 65, 66, 72, "…", 685, 762, 765, 773, 774], "ζ = 1/2": [-99, -99, -78, -78, 43, 43, 52, 52, 54, 54, 68, 68, 69, 69, 81, 81, 95, 95, 96, 96, 101, 101, 109, 109, 114, 114, 137, 137, 149, 149, "…", 584, 584, 674, 674, 679, 679, 764, 764, 766, 766]}, "(0, 0, ζ)": {"ζ = 0": [-18, 0, 0, 0, 10, 22, 38, 38, 40, 42, 47, 50, 53, 54, 54, 57, 59, "…", 704, 764, 787, 815, 825], "ζ = 1/4*": [-17, 6, 14, 17, 20, 23, 37, 38, 39, 41, 46, 47, 53, 54, 56, "…", 703, 767, 783, 817, 824], "ζ = 1/2": [-12, -12, 25, 25, 28, 28, 33, 33, 41, 41, 45, 45, 53, 53, 55, 55, 74, 74, 84, 84, 95, 95, 99, 99, 115, 115, 128, 128, 128, 128, "…", 633, 633, 659, 659, 698, 698, 775, 775, 821, 821]}}, "density_of_states": {"bin_width_cm-1": 50, "percent_of_modes": [6, 13, 7, 11, 10, 7, 6, 7, 5, 6, 6, 2, 2, 4, 0, 4, 1], "percent_imaginary": 3.5}, "mean_frequency_cm-1": null, "zero_point_energy_meV_per_atom": null, "vibrational_entropy_J_per_K_mol_atoms": null, "isochoric_heat_capacity_J_per_K_mol_atoms": null}, "structure": {"cell": {"a": 11.313, "b": 3.913, "c": 11.049}, "sites": [["Bi", "4c", 0.0807, 0.25, 0.2168], ["Bi", "4c", 0.1386, 0.25, 0.552], ["Ti", "4c", 0.2101, 0.25, 0.8639], ["O", "4c", 0.0107, 0.25, 0.3976], ["O", "4c", 0.0609, 0.25, 0.8159], ["O", "4c", 0.2546, 0.25, 0.0293], ["O", "4c", 0.2525, 0.25, 0.3725], ["O", "4c", 0.3134, 0.25, 0.7308]], "relaxed_in": "r²SCAN", "starting_structure": "a calculated one from the Alexandria database"}, "ground_state": {"method": "r²SCAN", "program": "our DFT code", "energy_above_hull_meV_per_atom": 37, "magnetic_order": "none"}, "notes_on_the_results": {"notes": ["There are imaginary modes at 8 of the 8 wavevectors that were calculated. The lowest calculated mode is 99i cm⁻¹ at q = (0, 1/2, 0). It has 59% of its kinetic energy on O and 40% on Bi. O moves furthest. So the crystal would distort at 0 K, unless zero-point motion prevents it. Heat can make such a structure stable, which harmonic phonons can't show.", "The sums over the modes don't count as values, since they need every mode to be real. With every imaginary mode, which is 3.5% of all, taken as a real one of the same size, the sums over the zone give a mean frequency of 294 cm⁻¹, a zero-point energy of 54.7 meV per atom, and at 298 K an entropy of 26.9 and a heat capacity of 20.3 J/(K·mol of atoms). The lowest gap in the spectrum runs from 704 to 761 cm⁻¹.", "The remaining notes are on the crystal's structure and ground state.", "Another structure of this formula, one from the Materials Project in space group Cmc2_1, lies 23 meV per atom below the crystal.", "The ground state's band edges weren't searched for again with spin–orbit coupling, so its gap with that may be too wide.", "Without spin–orbit coupling, a wide gap in r²SCAN of an oxide of Bi is typically within about 10% of the measured edge of absorption."]}, "run_times": {"this_property": ["Our DFT code, r²SCAN single point (32 atoms, 32 k-points): 51 s on 4 vCPUs (AMD EPYC).", "Our DFT code, r²SCAN single point, 128 runs: from 15 s (32 atoms, 32 k-points) to 79 s (64 atoms, 16 k-points) on 16 vCPUs, summing to 98 min.", "Our DFT code, r²SCAN DFPT permittivity and Born charges with their ground state (32 atoms, 20 k-points, further k-points of its own for the field's response): 34 s on 16 vCPUs (AMD EPYC).", "phonopy, phonon spectrum and thermal properties from given force constants (32 atoms): 8 s on 4 vCPUs (AMD EPYC).", "phonopy, phonon density of states from given force constants (32 atoms): 4 s on 4 vCPUs (AMD EPYC).", "phonopy, phonon dispersion from given force constants (32 atoms): 2 s on 4 vCPUs (AMD EPYC).", "Together these used 26 vCPU-hours."]}}